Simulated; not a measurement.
{"formula": "SrZnV(PO4)2", "space_group": "P-1", "property": "orbital make-up of the electronic states", "method": {"name": "r²SCAN+U (U = 1 eV on V), with Löwdin's projections of the states", "program": "our DFT code", "known_error": "In our tests on eleven compounds of Cr to Ni, VASP's U, which acts on other orbitals than our DFT code's, gave the d states 1 to 9 points more of the valence edge, in one made the lowest empty state another band's, and moved the d states' centre up by up to 0.4 eV and the anion's p down by up to 0.6 in the five where those were compared, while another choice of orbitals often changes a share by 10 to 60% of itself."}, "notes": ["Our DFT code projects the states on free atoms' orbitals, made orthogonal by Löwdin's method, and our own script averages over energy, so counts and shares are approximate.", "A shell's centre is the mean energy of the middle 80% of its filled states, over all its element's atoms, and its marks are the means around their 10% and 90% points. Its count includes its share of the bonds, so a formally empty shell has one too.", "What a shell has below the lowest energy that is counted, as in the 2s bands of N, O and F, is left out, so its count can be short.", "In our tests against measurement (in arXiv:1505.05245 and arXiv:2007.11150), r²SCAN put the d states of Zn and Cd 1.6 to 3.2 eV too high.", "Energies are from the valence-band top, and states are counted down to −12 eV, or −17 for Zn 3d. A shell may have gaps between its marks, so its centre is a mean and needn't be a level. Weight in a distant band can pull a mark far out, and the centre too.", "The U lowers the filled states of the shell that it acts on and raises the empty ones, so these figures depend on its size.", "The shares of the highest filled and the lowest empty state are means over any states that are degenerate with them. Those within 0.3 eV can differ, since a flatter band nearby can outweigh that state.", "The empty d shell of Sr is projected on for the shares, and not for the counts.", "The d shell of Sr is wide enough to take in part of the neighbours' states, so its weight in the filled states can be too high.", "The remaining notes are on the crystal's structure and ground state.", "In our tests on oxides, the gap in r²SCAN with a U missed measured ones by 0.5 eV on average, and was about as often too wide as too narrow.", "r²SCAN+U can choose the wrong magnetic order, or give one to a crystal that really has none."], "caution": "Some of these results are doubtful; see the notes after them.", "structure": {"cell": {"a": 5.475, "b": 6.855, "c": 9.402, "alpha": 110.79, "beta": 102.19, "gamma": 97.59}, "sites": [["Sr", "2i", 0.2441, 0.2952, 0.0465], ["Zn", "2i", 0.0071, 0.1155, 0.3575], ["V", "2i", 0.3628, 0.6438, 0.4383], ["P", "2i", 0.1588, 0.4813, 0.7023], ["P", "2i", 0.3923, 0.9199, 0.2307], ["O", "2i", 0.0015, 0.2528, 0.5806], ["O", "2i", 0.0437, 0.3768, 0.2998], ["O", "2i", 0.2012, 0.9461, 0.0984], ["O", "2i", 0.2636, 0.4976, 0.8684], ["O", "2i", 0.3276, 0.6944, 0.2279], ["O", "2i", 0.3313, 0.0303, 0.7826], ["O", "2i", 0.363, 0.0821, 0.3899], ["O", "2i", 0.3764, 0.5534, 0.6376]], "relaxed_in": "r²SCAN+U (U = 1 eV on V)", "starting_structure": "a calculated one from the Materials Project"}, "values": {"filled_shells": {"Zn 3d": {"electrons_per_atom": 9.9, "centre_eV": -6.95, "lower_mark_eV": -8.4, "upper_mark_eV": -4.9}, "V 3d": {"electrons_per_atom": 3.5, "centre_eV": -0.86, "lower_mark_eV": -6.1, "upper_mark_eV": 0.0}, "P 3p": {"electrons_per_atom": 1.0, "centre_eV": -7.75, "lower_mark_eV": -8.9, "upper_mark_eV": -5.3}, "O 2p": {"electrons_per_atom": 5.1, "centre_eV": -5.53, "lower_mark_eV": -9.0, "upper_mark_eV": -3.2}}, "shares_within_0.3_eV_of_the_valence_band_top_percent": {"V 3d": 89, "O 2p": 8, "the rest": 1}, "shares_within_0.3_eV_of_the_conduction_band_bottom_percent": {"O 2p": 6, "Sr 4d": 1, "V 3d": 1, "P 3p": 1, "the rest": 90}, "shares_of_the_highest_filled_state_percent": {"V 3d": 87, "O 2p": 11, "the rest": 1}, "shares_of_the_lowest_empty_state_percent": {"O 2p": 4, "P 3p": 1, "Sr 4d": 1, "V 3d": 1, "the rest": 93}}, "ground_state": {"method": "r²SCAN+U", "program": "our DFT code", "energy_above_hull_meV_per_atom": 25, "magnetic_order": "antiferromagnetic"}, "notes_on_the_results": {"notes": ["The rest of the states lies in shells that aren't named, such as most elements' outer s, or in no orbital, as between the atoms. At the conduction-band bottom it is so large that the named shells are a poor description. Most metals' empty p shells aren't projected on, so their neighbours' counts and shares take in part of that weight."]}, "run_times": {"this_property": ["Our DFT code, r²SCAN+U single point with density of states, 2 runs (26 atoms, 60 k-points, 693-point k-mesh for the density of states, spin-polarised): 17 min each on 16 vCPUs (AMD EPYC).", "Of these, the runs added for the analysis of the shells (methods run: r²SCAN+U) used 4.6 vCPU-hours.", "Of these, the runs added for the analysis of the band edges (methods run: r²SCAN+U) used 4.5 vCPU-hours.", "A calculation may also rest on runs that weren't added for it."]}}